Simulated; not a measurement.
{"formula": "Rh2Pt3Sn", "space_group": "Fddd", "property": "orbital make-up of the electronic states", "method": {"name": "r²SCAN, with Löwdin's projections of the states", "program": "our DFT code", "known_error": "In our tests on 61 crystals, our DFT code and VASP agreed within 0.05 eV on a centre and 1 point on a share nine times in ten, but another choice of orbitals often changes a share by 10 to 60% of itself, and typically moves a centre by 0.1 eV, or by 0.3 for an early metal's d and 0.7 for a metal's p."}, "notes": ["Our DFT code projects the states on free atoms' orbitals, made orthogonal by Löwdin's method, and our own script averages over energy, so counts and shares are approximate.", "A shell's centre is the mean energy of the middle 80% of its filled states, over all its element's atoms, and its marks are the means around their 10% and 90% points. Its count includes its share of the bonds, so a formally empty shell has one too.", "Energies are from the Fermi level, and states are counted down to −12 eV, or −17 for Sn 5s and Sn 5p. A shell may have gaps between its marks, so its centre is a mean and needn't be a level. Weight in a distant band can pull a mark far out, and the centre too.", "Densities of states are of both spins, and are converged to about 5%, except beside narrow peaks and in dips. Those at the Fermi level are averaged over about 0.1 eV, so beside a steep edge they take in its tail.", "The rest of the states lies in shells that aren't named, such as most elements' outer s, or in no orbital, as between the atoms. Most metals' empty p shells aren't projected on, so their neighbours' counts and shares take in part of that weight.", "These states are calculated without spin–orbit coupling, which would split Pt 5d and Sn 5p.", "The remaining notes are on the crystal's structure and ground state.", "The magnetic orders were compared without spin–orbit coupling, which is strong on Rh, and can change which is lowest.", "r²SCAN can give a metal moments that are too large, or that the real one lacks, and can choose the wrong order."], "structure": {"origin_choice": 2, "cell": {"a": 5.639, "b": 7.809, "c": 16.876}, "sites": [["Rh", "16g", 0.125, 0.125, 0.4557], ["Pt", "8a", 0.125, 0.125, 0.125], ["Pt", "16g", 0.125, 0.125, 0.2893], ["Sn", "8b", 0.125, 0.125, 0.625]], "relaxed_in": "r²SCAN", "starting_structure": "a calculated one from the Alexandria database"}, "values": {"filled_shells": {"Rh 4d": {"electrons_per_atom": 8.3, "centre_eV": -2.48, "lower_mark_eV": -5.3, "upper_mark_eV": -0.5}, "Pt 5d": {"electrons_per_atom": 9.0, "centre_eV": -3.6, "lower_mark_eV": -5.9, "upper_mark_eV": -1.0}, "Sn 5s": {"electrons_per_atom": 1.3, "centre_eV": -8.83, "lower_mark_eV": -10.2, "upper_mark_eV": -3.0}, "Sn 5p": {"electrons_per_atom": 2.6, "centre_eV": -4.8, "lower_mark_eV": -7.1, "upper_mark_eV": -1.6}}, "states_at_the_fermi_level_per_eV_per_atom": 0.91, "mean_states_per_eV_per_atom_in_ranges_from_the_fermi_level": {"−1.5 to 0 eV": 1.13, "−0.3 to 0 eV": 1.01, "0 to 0.3 eV": 0.96, "0 to 1.5 eV": 0.56}, "shares_at_the_fermi_level_percent": {"Rh 4d": 50, "Pt 5d": 41, "Sn 5p": 3, "Sn 5s": 1, "the rest": 5}, "states_at_the_fermi_level_per_eV_per_atom_of_its_element": {"Rh 4d": 1.37, "Pt 5d": 0.74, "Sn 5s": 0.055, "Sn 5p": 0.17}}, "ground_state": {"method": "r²SCAN", "program": "our DFT code", "energy_above_hull_meV_per_atom": 66, "magnetic_order": "ferromagnetic"}, "notes_on_the_results": {"notes": ["Within 1.5 eV of the Fermi level the density of states, per eV and atom and averaged over about 0.1 eV, is highest (1.25) at −0.90 eV. Within 1.5 eV of the Fermi level it is lowest (0.36) at +1.40 eV."]}, "run_times": {"this_property": ["Our DFT code, r²SCAN single point with density of states (12 atoms, 8×8×8 k-mesh, 15×15×15 k-mesh for the density of states, spin-polarised): 3.9 min on 16 vCPUs (Intel Xeon)."]}}